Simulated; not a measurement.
{"formula": "Rb4YNp3O12", "space_group": "Im-3m", "property": "band gap", "method": {"name": "HSE06, without phonons or spin–orbit coupling", "program": "dft", "known_error": "We have no test on such magnets, and in our tests on four magnetic dioxides of actinides HSE06 missed the measured gap by 0.3 eV on average."}, "notes": ["Whether the gap is direct is left open, since the calculated cell is nearly 4 copies of a smaller one, whose bands it folds together.", "HSE06 with spin–orbit coupling isn't set up here for magnets.", "Spin–orbit coupling, which is left out, splits a partly filled f shell, and may change this gap markedly.", "The remaining notes are on the crystal's structure and ground state.", "A partly filled 5f shell has several states in r²SCAN, and a calculation can end in one that is up to 0.1 eV per atom above the lowest, with another gap and another ranking of the magnetic orders.", "The ground state's moments on neptunium are the spins alone, without the orbital moments that spin–orbit coupling brings. The real moments on neptunium, and their order, may be quite different, or they may vanish.", "r²SCAN puts the filled 5f levels of neptunium too high and the empty ones too low, so the real gap may be much wider than r²SCAN's, as it was by 1.5 to 2 eV in our tests of three dioxides.", "The ground state's two gaps alone don't show whether spin–orbit coupling has inverted the bands.", "r²SCAN can choose the wrong magnetic order, or give one to a crystal that really has none."], "caution": "Some of these results are doubtful; see the notes after them.", "values": {"band_gap_eV": 2.77, "gap_type": null, "least_direct_gap_eV": null, "band_gap_with_spin_orbit_eV": null}, "structure": {"cell": {"a": 8.599}, "sites": [["Rb", "8c", 0.25, 0.25, 0.25], ["Y", "2a", 0, 0, 0], ["Np", "6b", 0, 0.5, 0.5], ["O", "12d", 0.25, 0, 0.5], ["O", "12e", 0.2667, 0, 0]], "relaxed_in": "r²SCAN", "starting_structure": "a calculated one from the Alexandria database"}, "ground_state": {"method": "r²SCAN", "program": "dft", "energy_above_hull_meV_per_atom": 20, "band_gap_eV": 0.44, "band_gap_with_spin_orbit_eV": 0.19, "magnetic_order": "ferrimagnetic", "kind_of_order_is_decided_in_this_method": false}, "notes_on_the_results": {"notes": ["HSE06's state is the lower of two that were found with the d or f orbitals filled differently, by 3 meV per atom.", "The remaining notes are on the crystal's structure and ground state.", "The magnetic order is undecided, since the lowest states are too close to rank with confidence.", "The gap depends on the order: in r²SCAN and on the same k-points, another state, with opposed spins and no net moment, has a gap that is 0.16 eV wider.", "A distortion to a lower symmetry shifts atoms by up to 0.08 Å, which is averaged out in the structure that is given."]}, "run_times": {"this_property": ["HSE06 single point with band energies, 2 runs (20 atoms, 3×3×3 k-mesh, bands at 6 k-points, spin-polarised): 6.5 to 13 min each on 16 vCPUs (Intel Xeon).", "PBEsol+U single point, 2 runs (20 atoms, 2×2×2 k-mesh, spin-polarised): 17 to 24 s each on 4 vCPUs (AMD EPYC).", "PBEsol+U search for the lowest filling of the orbitals (20 atoms, 2×2×2 k-mesh, spin-polarised, light settings): 3.1 min on 4 vCPUs (AMD EPYC).", "Together these used 5.4 vCPU-hours."]}}